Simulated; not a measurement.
{"formula": "Lu2WO6", "space_group": "C2/c", "property": "refractive index and optical absorption", "method": {"name": "r²SCAN by independent particles, moved to HSE06's gap, without excitons, local fields, phonons or spin–orbit coupling", "program": "dft", "known_error": "In our tests on 54 crystals with direct gaps over 1.2 eV, it missed the refractive index measured below the gap by 3% on average, while Abbe numbers were about a quarter too high, and absorption near the edge was often only half the measured."}, "notes": ["If p, d or f levels of W form a band edge, spin–orbit coupling mixes them, which can brighten a weak or forbidden transition, though not one that parity forbids, and can shrink the spread between polarisations.", "r²SCAN puts lutetium's filled 4f level too high, so it may form the valence top here or mix into it, where a real crystal's doesn't.", "The onsets share the error of HSE06's gap. In our tests on 25 oxides of early transition metals to which it gave 2 to 4 eV, HSE06 missed the measured gap, mostly an edge of absorption, by 0.4 eV on average, and was usually too wide.", "Coordinates of k are in the reciprocal axes of the conventional cell.", "The remaining notes are on the crystal's structure and ground state.", "The gap in r²SCAN is typically 20 to 30% too narrow, by our tests."], "caution": "The crystal's structure or ground state is in some doubt; see the notes after the results.", "structure": {"cell": {"a": 16.077, "b": 10.866, "c": 5.262, "beta": 107.94}, "sites": [["Lu", "4e", 0, 0.1043, 0.25], ["Lu", "4e", 0, 0.6359, 0.25], ["Lu", "8f", 0.1688, 0.1154, 0.8791], ["W", "8f", 0.1541, 0.3562, 0.4334], ["O", "8f", 0.0788, 0.4685, 0.4839], ["O", "8f", 0.0737, 0.2345, 0.5743], ["O", "8f", 0.0913, 0.0193, 0.0785], ["O", "8f", 0.1044, 0.2811, 0.1131], ["O", "8f", 0.237, 0.4508, 0.3608], ["O", "8f", 0.2314, 0.2932, 0.7412]], "relaxed_in": "r²SCAN", "starting_structure": "a calculated one from the Alexandria database"}, "values": {"refractive_index_at_long_wavelengths": 2.1, "electronic_permittivity": 4.41, "refractive_index_at_589_nm": 2.14, "refractive_index_at_589_nm_by_polarisation": {"along b": 2.1, "along c": 2.15, "perpendicular to the bc plane": 2.19}, "birefringence_at_long_wavelengths": 0.087, "birefringence_at_589_nm": 0.097, "abbe_number": 34, "onset_of_direct_absorption_at_1_per_μm_eV": 4.54, "onset_above_band_gap_eV": 0.64, "onset_of_direct_absorption_at_10_per_μm_eV": 4.96, "direct_absorption_at_589_nm_per_μm": 0, "efficiency_of_an_ideal_solar_cell_0.5_μm_thick_by_direct_absorption_percent": 0.0}, "ground_state": {"method": "r²SCAN", "program": "dft", "energy_above_hull_meV_per_atom": 23, "magnetic_order": "none"}, "notes_on_the_results": {"notes": ["Every transition is moved up by 1.18 eV, which makes the least direct gap 3.94 eV, as in HSE06. The band gap in HSE06 is 3.90 eV, and without phonons nothing is absorbed between the two.", "The transition across r²SCAN's least direct gap, at the zone-boundary point k = (1, 0, 0), is forbidden or nearly so: its Kane energy 2|p|²/m is under 0.01 eV. The first transition at that point whose mean Kane energy is 1 eV or more lies 2.26 eV higher.", "Direct absorption that is under 1 per μm, but can still matter in a thick piece, begins at the least direct gap of 3.94 eV.", "Some polarisation reaches 1 per μm at 4.50 eV, and at 4.58 eV all of them do, a spread of 0.09 eV. The first polarisation lies along b and the last perpendicular to the ab plane, 90° apart.", "Up to 11 eV, the mean ε₂, smoothed by 0.1 eV, has a peak of 3.3 at 6.6 eV.", "The remaining notes are on the crystal's structure and ground state.", "The crystal lies 23 meV per atom above another structure of this formula, a measured one (COD 7712111) in space group P2/c."]}, "run_times": {"this_property": ["HSE06 single point with band energies (36 atoms, 30 k-points, bands at 4 k-points): 47 s on 32 vCPUs (AMD EPYC).", "r²SCAN single point with independent-particle optics (36 atoms, 45 k-points, 359 bands, k·p interpolation between the k-points): 96 s on 16 vCPUs (AMD EPYC).", "r²SCAN single point with independent-particle optics (36 atoms, 45 k-points, 1 k-point for the optics, 114 empty bands): 44 s on 16 vCPUs (AMD EPYC).", "Together these used 62 vCPU-minutes."]}}